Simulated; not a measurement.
{"material": "amorphous Dy₀.₈Mg₀.₂O₁.₄ on InP", "family": "amorphous insulators on silicon, germanium and other cubic channels", "design": {"channel": "InP", "host": "Dy", "guest": "Mg", "share": 0.2, "nitrogen": 0}, "what": "one periodic stack of amorphous Dy₀.₈Mg₀.₂O₁.₄ and InP(001), with two interfaces", "formula": "Dy48In48Mg12O96P40", "method": "A stack is periodic, with two abrupt interfaces on InP(001), and has no native oxide, interlayer, hydrogen or fixed charge. Both of the channel's faces end in In. The insulator has just enough extra anions to take the electrons of the faces' cut bonds. The insulator was melted and quenched between the faces by the learned potential PET-MAD, with every mass set to 25 u, under restraints that keep the channel whole, its back bonds free of anions, the anions apart and the film unpolarised. Then r²SCAN relaxed it for up to about eight steps at one k-point, with the channel's inner planes held, and lined up the two sides by the potentials at their atoms. The insulator's edges are medians over 6 cells of the glass alone, which PET-MAD quenched and r²SCAN relaxed. They are from PBE0 with 1/ε∞ of exact exchange, in one snapshot of PET-MAD's zero-point and 300 K vibrations. The channel's edges are HSE06's at r²SCAN's lattice, with the valence edge raised as spin–orbit coupling raises r²SCAN's. The code is our DFT code, but for the channel's lattice and spin–orbit shift and the glass's ε∞, which are VASP's.", "check_against_measurements": {"summary": "This method failed its check, against internal photoemission from one group on 12 channels and photoemission from seven groups on silicon. Between channels, a change in the insulator's conduction edge over the channel's valence edge was 0.68 eV off (root mean square), where 0.5 was allowed and predicting no change gives 0.70. A change of insulator was 0.69 eV off for electrons, against 0.64, and 0.87 for holes, against 0.92. Without silica, both were about twice as far off as predicting no change. Against internal photoemission, the conduction edges of insulators other than silica lay 0.5 eV too low on silicon, on average, and 0.5 eV too high on germanium. Barriers for holes were 0.7 eV too high on average, and Al₂O₃'s and HfO₂'s on silicon 0.9 to 2.3 eV too high. Nine of the alloy channels weren't compared, SiGe among them. The channel's gap, which the barrier for electrons subtracts, is unchecked, as are the density, the permittivity and the bonds.", "properties": {}}, "known_limit": "Where our DFT code holds a lanthanide's 4f shell in the core, it uses pslibrary's PAW files with an added f projector. That projector was set by agreement with VASP, so a repeat in VASP isn't wholly independent.", "caveats": ["The potential feels no long-range field, and it sets where the ions near the interface end up, and so the interface's dipole. Melting eight pairs again in r²SCAN moved their mean barriers by up to 0.7 eV, and the standard errors leave that out.", "A stack has a gap if r²SCAN gives it over 0.3 eV at its one k-point. The others are averaged in, and the mean is unsound if they are the majority.", "The learned potential treated Dy as Y. DFT has Dy with its 4f shell in the core, so the edges leave out any 4f levels.", "By our own rule, a cell is partly crystallised if its cations' strongest Bragg peak is over half a perfect crystal's. Glassy ones have 0.15 to 0.4 of it, and some lie between.", "The hybrid's gaps of these glasses can miss those of real films by about 2 eV either way. Silica's is 9.9 eV against a measured 8.9 (Afanas'ev and Stesmans, 2000)."], "this_stack": {"electron_barrier_ev": 2.158, "hole_barrier_ev": 1.937, "r2scan_gap_at_one_k_point_ev": 1.752}, "mean_of_all_stacks": {"electron_barrier_ev": 2.198, "hole_barrier_ev": 1.894, "percent_with_a_gap": 100.0}, "partly_crystallised": false, "strongest_bragg_peak_of_the_cations": 0.254, "mean_atom_of_the_channel_faces": {"bonds_to_insulator_anions": 2.312, "bonds_to_insulator_cations": 0.25, "bonds_along_the_face": 0.0, "share_with_under_four_bonds": 0.0}, "largest_force_left_ev_angstrom": 0.187, "quench_ps": 13.8, "structure_from_learned_potential": {"lattice_angstrom": [[11.81, 0.0, 0.0], [0.0, 11.81, 0.0], [0.0, 0.0, 32.639]], "sites_fractional": [["In", 0.9996, 0.9912, 0.4477], ["In", 0.2867, 0.2684, 0.4512], ["In", 0.0161, 0.5135, 0.4445], ["In", 0.2417, 0.7286, 0.4703], ["In", 0.5365, 0.0128, 0.4429], ["In", 0.7943, 0.2645, 0.4535], ["In", 0.5109, 0.5043, 0.4529], ["In", 0.7558, 0.741, 0.4602], ["P", 0.1425, 0.3755, 0.4077], ["P", 0.3859, 0.1265, 0.4054], ["P", 0.1402, 0.8663, 0.4116], ["P", 0.3713, 0.6292, 0.4128], ["P", 0.6424, 0.3759, 0.4109], ["P", 0.8887, 0.129, 0.4044], ["P", 0.6436, 0.8636, 0.4061], ["P", 0.8769, 0.6329, 0.4063], ["In", 0.0103, 0.2576, 0.3606], ["In", 0.2522, 0.9996, 0.3629], ["In", 0.0056, 0.7574, 0.3624], ["In", 0.2582, 0.5078, 0.3618], ["In", 0.5096, 0.2576, 0.3622], ["In", 0.7548, 0.0016, 0.3613], ["In", 0.4996, 0.7509, 0.3638], ["In", 0.7546, 0.5046, 0.3619], ["P", 0.125, 0.125, 0.3166], ["P", 0.375, 0.375, 0.3166], ["P", 0.125, 0.625, 0.3166], ["P", 0.375, 0.875, 0.3166], ["P", 0.625, 0.125, 0.3166], ["P", 0.875, 0.375, 0.3166], ["P", 0.625, 0.625, 0.3166], ["P", 0.875, 0.875, 0.3166], ["In", 0.0, 0.0, 0.2714], ["In", 0.25, 0.25, 0.2714], ["In", 0.0, 0.5, 0.2714], ["In", 0.25, 0.75, 0.2714], ["In", 0.5, 0.0, 0.2714], ["In", 0.75, 0.25, 0.2714], ["In", 0.5, 0.5, 0.2714], ["In", 0.75, 0.75, 0.2714], ["P", 0.125, 0.375, 0.2261], ["P", 0.375, 0.125, 0.2261], ["P", 0.125, 0.875, 0.2261], ["P", 0.375, 0.625, 0.2261], ["P", 0.625, 0.375, 0.2261], ["P", 0.875, 0.125, 0.2261], ["P", 0.625, 0.875, 0.2261], ["P", 0.875, 0.625, 0.2261], ["In", 0.0, 0.25, 0.1809], ["In", 0.25, 0.0, 0.1809], ["In", 0.0, 0.75, 0.1809], ["In", 0.25, 0.5, 0.1809], ["In", 0.5, 0.25, 0.1809], ["In", 0.75, 0.0, 0.1809], ["In", 0.5, 0.75, 0.1809], ["In", 0.75, 0.5, 0.1809], ["P", 0.125, 0.125, 0.1357], ["P", 0.375, 0.375, 0.1357], ["P", 0.125, 0.625, 0.1357], ["P", 0.375, 0.875, 0.1357], ["P", 0.625, 0.125, 0.1357], ["P", 0.875, 0.375, 0.1357], ["P", 0.625, 0.625, 0.1357], ["P", 0.875, 0.875, 0.1357], ["In", 0.0046, 0.9964, 0.0889], ["In", 0.251, 0.2509, 0.089], ["In", 0.0067, 0.4948, 0.0904], ["In", 0.2473, 0.7524, 0.088], ["In", 0.4959, 0.0017, 0.0915], ["In", 0.7516, 0.2486, 0.0909], ["In", 0.5006, 0.4995, 0.0884], ["In", 0.7484, 0.7487, 0.0902], ["P", 0.1211, 0.3664, 0.0426], ["P", 0.3814, 0.1265, 0.0433], ["P", 0.121, 0.8742, 0.037], ["P", 0.3747, 0.6285, 0.0412], ["P", 0.6203, 0.3613, 0.0434], ["P", 0.8827, 0.1283, 0.0454], ["P", 0.6068, 0.8644, 0.0469], ["P", 0.8801, 0.6252, 0.0461], ["In", 0.9786, 0.2549, 0.9899], ["In", 0.2534, 0.0097, 0.9958], ["In", 0.0059, 0.7248, 0.9927], ["In", 0.2391, 0.5063, 0.9999], ["In", 0.5282, 0.2101, 0.9925], ["In", 0.7376, 0.9998, 0.0131], ["In", 0.4655, 0.7783, 0.9928], ["In", 0.769, 0.4768, 0.0077], ["Dy", 0.9974, 0.7971, 0.5191], ["Mg", 0.7897, 0.254, 0.5688], ["O", 0.6395, 0.3974, 0.8895], ["O", 0.9044, 0.4108, 0.8784], ["Mg", 0.0739, 0.0217, 0.8197], ["O", 0.0969, 0.3122, 0.9448], ["Dy", 0.5262, 0.7244, 0.8724], ["O", 0.7402, 0.4614, 0.8033], ["O", 0.5328, 0.7047, 0.941], ["Dy", 0.4323, 0.0098, 0.7318], ["O", 0.692, 0.3765, 0.5419], ["O", 0.8945, 0.6527, 0.8294], ["O", 0.1104, 0.5947, 0.9709], ["O", 0.6627, 0.1138, 0.9713], ["O", 0.1356, 0.956, 0.9199], ["Mg", 0.7133, 0.9189, 0.664], ["Dy", 0.3308, 0.1905, 0.8297], ["Dy", 0.9358, 0.0928, 0.7241], ["O", 0.3133, 0.0572, 0.6823], ["O", 0.8998, 0.893, 0.5678], ["Dy", 0.0336, 0.2478, 0.5189], ["Dy", 0.1852, 0.1806, 0.7366], ["O", 0.5566, 0.0638, 0.7863], ["Mg", 0.5455, 0.2426, 0.8863], ["O", 0.795, 0.887, 0.9687], ["O", 0.2345, 0.0135, 0.842], ["O", 0.2691, 0.308, 0.6966], ["O", 0.8752, 0.9299, 0.7544], ["Mg", 0.2747, 0.5632, 0.8898], ["Dy", 0.2833, 0.723, 0.7117], ["Dy", 0.0093, 0.7892, 0.6331], ["O", 0.4655, 0.4039, 0.5618], ["O", 0.3283, 0.7662, 0.6441], ["Dy", 0.2714, 0.8364, 0.8164], ["Dy", 0.0762, 0.6264, 0.8187], ["O", 0.5122, 0.6511, 0.811], ["Dy", 0.3239, 0.9819, 0.9041], ["Dy", 0.9027, 0.4629, 0.6278], ["O", 0.8668, 0.4665, 0.6998], ["O", 0.9755, 0.6207, 0.6556], ["O", 0.4265, 0.3502, 0.4803], ["O", 0.2349, 0.5376, 0.7083], ["O", 0.0266, 0.1669, 0.8439], ["O", 0.1858, 0.856, 0.5141], ["O", 0.8696, 0.8835, 0.472], ["O", 0.8487, 0.2074, 0.5117], ["Dy", 0.7353, 0.7239, 0.9397], ["O", 0.6691, 0.8797, 0.8896], ["O", 0.6937, 0.6325, 0.7421], ["O", 0.8375, 0.6899, 0.517], ["Dy", 0.7062, 0.9957, 0.7535], ["O", 0.0658, 0.8461, 0.8218], ["O", 0.762, 0.33, 0.6227], ["O", 0.0913, 0.6275, 0.4883], ["O", 0.2205, 0.2674, 0.876], ["Dy", 0.3119, 0.0004, 0.5138], ["Mg", 0.4008, 0.5557, 0.5586], ["O", 0.5484, 0.1479, 0.6268], ["O", 0.2181, 0.3191, 0.7866], ["Mg", 0.83, 0.5931, 0.7773], ["O", 0.2102, 0.7138, 0.8663], ["Dy", 0.5648, 0.245, 0.766], ["Mg", 0.798, 0.5254, 0.8567], ["O", 0.8729, 0.3858, 0.9665], ["O", 0.3746, 0.8441, 0.757], ["O", 0.6444, 0.5937, 0.6558], ["Dy", 0.572, 0.0018, 0.8489], ["Dy", 0.7906, 0.0193, 0.5164], ["O", 0.3452, 0.1371, 0.766], ["O", 0.9601, 0.4329, 0.5619], ["Dy", 0.1035, 0.235, 0.6345], ["O", 0.4618, 0.6631, 0.7069], ["Dy", 0.2766, 0.4541, 0.6493], ["Dy", 0.575, 0.248, 0.518], ["O", 0.4427, 0.5487, 0.879], ["O", 0.2634, 0.5553, 0.5919], ["O", 0.4423, 0.1067, 0.8786], ["Dy", 0.3225, 0.2924, 0.5481], ["Dy", 0.5065, 0.773, 0.52], ["Dy", 0.091, 0.1437, 0.9067], ["O", 0.4702, 0.4134, 0.6549], ["Mg", 0.0242, 0.0132, 0.5718], ["O", 0.6518, 0.1232, 0.4727], ["O", 0.1355, 0.9289, 0.6061], ["O", 0.6017, 0.8924, 0.7104], ["Dy", 0.2565, 0.7832, 0.5819], ["Dy", 0.8054, 0.6538, 0.689], ["Dy", 0.5545, 0.7512, 0.7592], ["Dy", 0.0412, 0.5195, 0.7149], ["O", 0.0041, 0.0368, 0.5103], ["O", 0.998, 0.2613, 0.7384], ["Dy", 0.8166, 0.505, 0.5265], ["Dy", 0.5475, 0.4719, 0.8252], ["O", 0.6177, 0.8696, 0.6186], ["Dy", 0.4034, 0.2123, 0.6604], ["Dy", 0.1167, 0.5342, 0.5514], ["Mg", 0.2874, 0.2966, 0.932], ["Dy", 0.5646, 0.4982, 0.7086], ["O", 0.686, 0.1246, 0.5584], ["O", 0.2193, 0.1684, 0.4998], ["O", 0.31, 0.469, 0.9429], ["O", 0.6855, 0.5548, 0.9617], ["O", 0.7812, 0.0591, 0.6824], ["Dy", 0.511, 0.7316, 0.6441], ["Mg", 0.1812, 0.9721, 0.6638], ["Dy", 0.0524, 0.8212, 0.8922], ["O", 0.7082, 0.6592, 0.8762], ["Dy", 0.5487, 0.0155, 0.5815], ["O", 0.4952, 0.2898, 0.8296], ["Dy", 0.0243, 0.4768, 0.9259], ["O", 0.6625, 0.8656, 0.8023], ["Mg", 0.3057, 0.4093, 0.746], ["O", 0.6695, 0.3461, 0.7186], ["O", 0.0728, 0.7108, 0.5744], ["O", 0.1177, 0.8316, 0.6895], ["Dy", 0.7926, 0.2951, 0.9084], ["O", 0.6095, 0.635, 0.4828], ["O", 0.7783, 0.5724, 0.5885], ["O", 0.174, 0.3788, 0.524], ["O", 0.4366, 0.1362, 0.5388], ["O", 0.9368, 0.7029, 0.9326], ["O", 0.6578, 0.8808, 0.5341], ["O", 0.9391, 0.6729, 0.7394], ["O", 0.399, 0.8974, 0.5623], ["O", 0.0759, 0.1013, 0.677], ["Dy", 0.7867, 0.0148, 0.9186], ["Dy", 0.7525, 0.7676, 0.5808], ["Dy", 0.7965, 0.8086, 0.8421], ["O", 0.7683, 0.1748, 0.7576], ["O", 0.273, 0.272, 0.6119], ["O", 0.3415, 0.673, 0.5214], ["O", 0.0012, 0.4762, 0.7825], ["O", 0.1261, 0.5, 0.868], ["Dy", 0.522, 0.4869, 0.9346], ["O", 0.4252, 0.8736, 0.8582], ["O", 0.5305, 0.1607, 0.7081], ["O", 0.6889, 0.1444, 0.8816], ["Dy", 0.682, 0.2103, 0.6698], ["O", 0.8259, 0.8029, 0.6471], ["O", 0.0106, 0.179, 0.5806], ["Dy", 0.6123, 0.4679, 0.6023], ["O", 0.9097, 0.4, 0.4755], ["O", 0.9129, 0.1576, 0.9347], ["Dy", 0.8357, 0.3496, 0.754], ["O", 0.0786, 0.4103, 0.6483], ["O", 0.4679, 0.4217, 0.7608], ["O", 0.5275, 0.6504, 0.58], ["O", 0.4309, 0.9058, 0.4776], ["Dy", 0.0326, 0.8354, 0.7518], ["O", 0.1791, 0.7095, 0.7701], ["O", 0.3671, 0.9003, 0.9652], ["O", 0.2587, 0.1287, 0.9475], ["O", 0.4714, 0.2971, 0.9408], ["O", 0.0903, 0.0246, 0.7594], ["Dy", 0.0805, 0.3403, 0.8301], ["O", 0.9021, 0.9226, 0.8777]]}, "structure_after_r2scan": {"lattice_angstrom": [[11.81, 0.0, 0.0], [0.0, 11.81, 0.0], [0.0, 0.0, 32.639]], "sites_fractional": [["In", 0.9913, 0.9913, 0.4491], ["In", 0.2681, 0.2944, 0.4599], ["In", 0.0181, 0.5215, 0.4448], ["In", 0.2407, 0.7454, 0.4719], ["In", 0.5237, 0.0165, 0.442], ["In", 0.7989, 0.278, 0.4539], ["In", 0.506, 0.5101, 0.4532], ["In", 0.7481, 0.7408, 0.4616], ["P", 0.1373, 0.3812, 0.4063], ["P", 0.3708, 0.1397, 0.4108], ["P", 0.1362, 0.8709, 0.4122], ["P", 0.3668, 0.634, 0.4138], ["P", 0.6396, 0.3793, 0.4125], ["P", 0.8841, 0.1322, 0.4056], ["P", 0.6374, 0.8676, 0.4069], ["P", 0.8716, 0.6348, 0.4072], ["In", 0.0088, 0.2562, 0.3607], ["In", 0.2539, 0.0038, 0.3644], ["In", 0.0046, 0.7571, 0.3631], ["In", 0.2593, 0.5092, 0.3618], ["In", 0.5046, 0.2545, 0.3644], ["In", 0.753, 0.0009, 0.3618], ["In", 0.4982, 0.7507, 0.3643], ["In", 0.7537, 0.5038, 0.3623], ["P", 0.125, 0.125, 0.3166], ["P", 0.375, 0.375, 0.3166], ["P", 0.125, 0.625, 0.3166], ["P", 0.375, 0.875, 0.3166], ["P", 0.625, 0.125, 0.3166], ["P", 0.875, 0.375, 0.3166], ["P", 0.625, 0.625, 0.3166], ["P", 0.875, 0.875, 0.3166], ["In", 0.0, 0.0, 0.2714], ["In", 0.25, 0.25, 0.2714], ["In", 0.0, 0.5, 0.2714], ["In", 0.25, 0.75, 0.2714], ["In", 0.5, 0.0, 0.2714], ["In", 0.75, 0.25, 0.2714], ["In", 0.5, 0.5, 0.2714], ["In", 0.75, 0.75, 0.2714], ["P", 0.125, 0.375, 0.2261], ["P", 0.375, 0.125, 0.2261], ["P", 0.125, 0.875, 0.2261], ["P", 0.375, 0.625, 0.2261], ["P", 0.625, 0.375, 0.2261], ["P", 0.875, 0.125, 0.2261], ["P", 0.625, 0.875, 0.2261], ["P", 0.875, 0.625, 0.2261], ["In", 0.0, 0.25, 0.1809], ["In", 0.25, 0.0, 0.1809], ["In", 0.0, 0.75, 0.1809], ["In", 0.25, 0.5, 0.1809], ["In", 0.5, 0.25, 0.1809], ["In", 0.75, 0.0, 0.1809], ["In", 0.5, 0.75, 0.1809], ["In", 0.75, 0.5, 0.1809], ["P", 0.125, 0.125, 0.1357], ["P", 0.375, 0.375, 0.1357], ["P", 0.125, 0.625, 0.1357], ["P", 0.375, 0.875, 0.1357], ["P", 0.625, 0.125, 0.1357], ["P", 0.875, 0.375, 0.1357], ["P", 0.625, 0.625, 0.1357], ["P", 0.875, 0.875, 0.1357], ["In", 0.0014, 0.999, 0.0888], ["In", 0.2503, 0.2516, 0.0879], ["In", 0.0046, 0.4976, 0.0894], ["In", 0.2466, 0.7532, 0.0877], ["In", 0.4916, 0.0055, 0.0903], ["In", 0.7502, 0.2505, 0.0901], ["In", 0.4998, 0.5002, 0.0876], ["In", 0.7474, 0.7499, 0.0898], ["P", 0.1201, 0.3702, 0.0415], ["P", 0.3723, 0.1245, 0.041], ["P", 0.1156, 0.8722, 0.0391], ["P", 0.3764, 0.6326, 0.0401], ["P", 0.6199, 0.3638, 0.0423], ["P", 0.8816, 0.1323, 0.0442], ["P", 0.6062, 0.8668, 0.047], ["P", 0.8791, 0.6292, 0.045], ["In", 0.9769, 0.2632, 0.9884], ["In", 0.2335, 0.0066, 0.9929], ["In", 0.0, 0.7339, 0.9906], ["In", 0.2352, 0.5149, 0.9988], ["In", 0.5221, 0.2134, 0.9919], ["In", 0.734, 0.0041, 0.0122], ["In", 0.4681, 0.7845, 0.9916], ["In", 0.7657, 0.4846, 0.0057], ["Dy", 0.9906, 0.8074, 0.5203], ["Mg", 0.7972, 0.2471, 0.571], ["O", 0.6387, 0.4062, 0.8905], ["O", 0.9041, 0.4258, 0.8762], ["Mg", 0.0272, 0.0185, 0.8247], ["O", 0.0966, 0.3175, 0.9429], ["Dy", 0.5271, 0.7374, 0.8678], ["O", 0.7338, 0.47, 0.8021], ["O", 0.5338, 0.7244, 0.9374], ["Dy", 0.425, 0.0146, 0.7372], ["O", 0.7065, 0.3781, 0.5435], ["O", 0.8827, 0.666, 0.8255], ["O", 0.1035, 0.601, 0.9702], ["O", 0.6567, 0.1156, 0.9706], ["O", 0.1325, 0.9568, 0.9381], ["Mg", 0.7028, 0.9206, 0.6667], ["Dy", 0.3354, 0.206, 0.8305], ["Dy", 0.9296, 0.1012, 0.7338], ["O", 0.3037, 0.0604, 0.6884], ["O", 0.9018, 0.8791, 0.5748], ["Dy", 0.0283, 0.2706, 0.5212], ["Dy", 0.1814, 0.1766, 0.7408], ["O", 0.553, 0.0804, 0.7886], ["Mg", 0.5456, 0.2526, 0.8881], ["O", 0.795, 0.8966, 0.9668], ["O", 0.1875, 0.9978, 0.859], ["O", 0.2727, 0.3035, 0.6999], ["O", 0.8649, 0.9432, 0.7774], ["Mg", 0.275, 0.5753, 0.8885], ["Dy", 0.2749, 0.7252, 0.71], ["Dy", 0.0005, 0.792, 0.6325], ["O", 0.4832, 0.404, 0.5612], ["O", 0.3162, 0.7508, 0.6403], ["Dy", 0.2602, 0.8636, 0.8182], ["Dy", 0.0674, 0.6373, 0.8211], ["O", 0.5042, 0.6558, 0.8088], ["Dy", 0.3255, 0.9909, 0.9078], ["Dy", 0.9177, 0.4568, 0.6298], ["O", 0.8784, 0.4687, 0.7001], ["O", 0.9794, 0.6214, 0.655], ["O", 0.4244, 0.3615, 0.4824], ["O", 0.2344, 0.5381, 0.708], ["O", 0.0155, 0.1786, 0.8446], ["O", 0.1841, 0.8722, 0.5159], ["O", 0.8589, 0.8821, 0.4719], ["O", 0.8506, 0.2082, 0.5096], ["Dy", 0.7323, 0.7367, 0.9357], ["O", 0.683, 0.8938, 0.8868], ["O", 0.679, 0.6357, 0.7373], ["O", 0.829, 0.694, 0.5196], ["Dy", 0.6978, 0.0023, 0.7569], ["O", 0.0558, 0.8359, 0.8208], ["O", 0.7654, 0.3272, 0.6255], ["O", 0.0876, 0.6423, 0.4875], ["O", 0.2171, 0.27, 0.8746], ["Dy", 0.3101, 0.0186, 0.5143], ["Mg", 0.4096, 0.5579, 0.5593], ["O", 0.5557, 0.1386, 0.6332], ["O", 0.227, 0.3176, 0.7872], ["Mg", 0.8065, 0.6124, 0.7754], ["O", 0.2116, 0.7285, 0.8656], ["Dy", 0.5807, 0.2613, 0.7686], ["Mg", 0.7966, 0.5392, 0.8547], ["O", 0.8712, 0.3948, 0.9641], ["O", 0.3599, 0.8427, 0.7568], ["O", 0.6304, 0.5923, 0.6533], ["Dy", 0.5703, 0.0129, 0.8506], ["Dy", 0.7728, 0.0272, 0.5106], ["O", 0.3091, 0.0911, 0.779], ["O", 0.9805, 0.4371, 0.5613], ["Dy", 0.1009, 0.2204, 0.634], ["O", 0.4535, 0.6688, 0.7047], ["Dy", 0.2694, 0.4421, 0.6511], ["Dy", 0.5726, 0.2597, 0.5188], ["O", 0.4435, 0.562, 0.8785], ["O", 0.2738, 0.4942, 0.585], ["O", 0.4391, 0.1168, 0.8801], ["Dy", 0.3216, 0.3137, 0.5528], ["Dy", 0.4994, 0.7816, 0.521], ["Dy", 0.0916, 0.1451, 0.9052], ["O", 0.466, 0.4041, 0.6553], ["Mg", 0.0057, 0.0182, 0.5732], ["O", 0.6393, 0.1214, 0.4744], ["O", 0.1264, 0.9491, 0.6094], ["O", 0.5912, 0.9045, 0.7141], ["Dy", 0.246, 0.8134, 0.5819], ["Dy", 0.7955, 0.6436, 0.6839], ["Dy", 0.5435, 0.7557, 0.757], ["Dy", 0.0422, 0.5553, 0.7197], ["O", 0.987, 0.0169, 0.5132], ["O", 0.0004, 0.2587, 0.7536], ["Dy", 0.829, 0.5091, 0.5306], ["Dy", 0.5455, 0.4828, 0.8259], ["O", 0.6101, 0.8726, 0.6202], ["Dy", 0.4036, 0.2099, 0.6624], ["Dy", 0.1333, 0.5469, 0.547], ["Mg", 0.2828, 0.3046, 0.9314], ["Dy", 0.5528, 0.5005, 0.7078], ["O", 0.6853, 0.1289, 0.5585], ["O", 0.2051, 0.1791, 0.5066], ["O", 0.3058, 0.4793, 0.9412], ["O", 0.6804, 0.5709, 0.9619], ["O", 0.7785, 0.0533, 0.6904], ["Dy", 0.5021, 0.7303, 0.6415], ["Mg", 0.1665, 0.9799, 0.6693], ["Dy", 0.0644, 0.8417, 0.8945], ["O", 0.7016, 0.6674, 0.8738], ["Dy", 0.5491, 0.0221, 0.5824], ["O", 0.4958, 0.3005, 0.8308], ["Dy", 0.0287, 0.4807, 0.9243], ["O", 0.6461, 0.8682, 0.8038], ["Mg", 0.3049, 0.4121, 0.7462], ["O", 0.6734, 0.3594, 0.7179], ["O", 0.0815, 0.7157, 0.575], ["O", 0.1074, 0.835, 0.69], ["Dy", 0.796, 0.3065, 0.9062], ["O", 0.5949, 0.6472, 0.483], ["O", 0.7886, 0.5704, 0.5934], ["O", 0.1814, 0.3944, 0.512], ["O", 0.4344, 0.152, 0.5416], ["O", 0.9392, 0.7242, 0.9289], ["O", 0.6516, 0.8871, 0.5355], ["O", 0.9115, 0.6907, 0.7361], ["O", 0.3956, 0.914, 0.563], ["O", 0.0643, 0.1103, 0.6843], ["Dy", 0.792, 0.0271, 0.9181], ["Dy", 0.7446, 0.7687, 0.582], ["Dy", 0.8086, 0.8349, 0.8364], ["O", 0.763, 0.1885, 0.7581], ["O", 0.271, 0.2573, 0.6135], ["O", 0.3269, 0.6787, 0.5271], ["O", 0.9979, 0.4872, 0.7819], ["O", 0.1286, 0.5068, 0.8666], ["Dy", 0.5219, 0.4976, 0.9338], ["O", 0.4183, 0.8909, 0.8568], ["O", 0.5217, 0.1741, 0.7141], ["O", 0.688, 0.1538, 0.8817], ["Dy", 0.6832, 0.2111, 0.675], ["O", 0.8155, 0.8012, 0.649], ["O", 0.986, 0.187, 0.582], ["Dy", 0.6236, 0.4583, 0.604], ["O", 0.9194, 0.4045, 0.4787], ["O", 0.9136, 0.1683, 0.9343], ["Dy", 0.8428, 0.3662, 0.7553], ["O", 0.0837, 0.3937, 0.648], ["O", 0.4668, 0.4261, 0.7619], ["O", 0.5309, 0.66, 0.5778], ["O", 0.4197, 0.9092, 0.4783], ["Dy", 0.0195, 0.8382, 0.7528], ["O", 0.1452, 0.6954, 0.7625], ["O", 0.3658, 0.9066, 0.9666], ["O", 0.2595, 0.1374, 0.9465], ["O", 0.4694, 0.3087, 0.9413], ["O", 0.077, 0.0203, 0.7638], ["Dy", 0.078, 0.3439, 0.8268], ["O", 0.9216, 0.953, 0.8742]]}, "definitions": "The barrier for holes is the channel's valence edge less the insulator's, and that for electrons is the insulator's conduction edge less the channel's. By our own rule, the glass's valence edge passes over one filled level for every 20 anions, which in oxides usually puts it 0.2 to 0.7 eV under the highest, and with nitrogen can put it further. Its conduction edge passes over up to as many empty levels that are spread over fewer than ten atoms.", "run_times": ["r²SCAN and HSE06 on the channel's crystal in our DFT code (8 atoms): 28 s on 16 vCPUs (AMD EPYC).", "melt, quench and vibrations of the glass with PET-MAD, 6 runs (96 atoms): 2,315 to 2,962 s each on 4 vCPUs (AMD EPYC).", "r²SCAN relaxation of the glass in our DFT code, 6 runs (96 atoms): 80 to 726 s each on 16 vCPUs (AMD EPYC, Intel Xeon).", "levels of the glass in our DFT code, once with HSE06 and twice with dielectric-dependent PBE0, 6 runs (96 atoms): 178 to 301 s each on 16 vCPUs (AMD EPYC, Intel Xeon).", "melt and quench of the insulator on the channel with PET-MAD, 10 runs (244 atoms): 719 to 1,445 s each on 16 vCPUs (AMD EPYC, Intel Xeon).", "r²SCAN relaxation of the stack in our DFT code, 10 runs (244 atoms): 234 to 783 s each on 16 vCPUs (AMD EPYC, Intel Xeon)."]}